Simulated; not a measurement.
{"fragment": "Ir(PF3)2", "formula": "IrP2F6", "face": "Ir(111)", "about": "Part of a network of reactions for the thermal atomic layer deposition of Ir on itself. The slab was cut from the crystal at rev-vdW-DF2's lattice (a = 3.859 Å), and is 11.1 Å thick, with its lowest 67% of atoms held. In rev-vdW-DF2's tests of this slab with Cl, CO and an adatom, a finer k-mesh than the energies' moved an energy of adsorption by up to 0.02 eV (1.0%), a wider cell (where the site was the same) by 0.05 eV (2.3%), and more held layers by 0.06 eV (2.9%), where the percentages are of those energies' mean size.", "method": "Plane-wave PAW DFT. rev-vdW-DF2 made the structures and vibrations, from starts that learned potentials proposed, and r²SCAN+rVV10, optB88-vdW and RPBE are single points on those structures. optB88-vdW is close kin to rev-vdW-DF2, so their agreement shows little, and RPBE has no dispersion, so it binds large fragments too weakly. A star marks what is adsorbed. Each fragment is alone in its cell on a clean face, where a film that grows is crowded and rough. Energies are electronic, with no zero-point energy unless they say so. The slab is Ir96, with its lowest 64 atoms held, in a cell of 1.03 nm² by 30 Å, with a dipole correction. Its k-mesh is 2×2 shifted for structures and 3×3 shifted for energies, which are extrapolated from a Gaussian smearing of 0.2 eV. Each energy had a search for lower electronic states. rev-vdW-DF2's also tested for a magnet, and the other methods have spin only where it found one. Free molecules and solids were relaxed in rev-vdW-DF2 too, in cells and meshes of their own, and each method has one cutoff for them and the slab. Atoms count as bonded within 1.22 times the sum of their covalent radii plus 0.1 Å, and hollows of different stacking aren't told apart. Wavenumbers are with the slab held still, so by the reduced mass the stretch of a bond to one of its atoms is too low, by up to about half where that atom is much the lighter.", "search": "The learned potential PET-MAD relaxed 112 starts, which were made by docking it at random sites. It then tried 96 changes to the lowest. Another learned potential relaxed 144 more starts. DFT relaxed 5 of the proposed structures.", "known_errors": ["Against 9 binding energies of H, O and small molecules on Ru, Rh and Ir, derived from measurements, the mean absolute error was 0.33 eV (29% of the mean size) in rev-vdW-DF2, 0.49 (43%) in r²SCAN+rVV10, 0.33 (29%) in optB88-vdW and 0.29 (25%) in RPBE. In rev-vdW-DF2, all of them were too strong. RPBE's error is mostly that of NH₃ and two alkanes, which it binds too weakly or not at all. In rev-vdW-DF2, 7 differences between them of over 0.2 eV (0.61 on average) were 25% off, and 100% had the right sign. So rev-vdW-DF2 missed our pass mark (0.2 eV and 25%, with differences under 50% off and 85% right in sign). Trends between faces are barely tested. No measured case had a halogen, a precursor or a large ligand, or was on Mo or a compound.", "In all 26 whole reactions that were checked against tabulated enthalpies (of metal halides, carbonyls and RuO₄), all four methods put the way from the gaseous precursor to the film too far uphill, by a mean 1.6 to 1.9 eV a molecule (47% to 57% of the mean size). Their spread doesn't show this error, and how it's shared among the steps is unknown.", "A random 75 early fragments were searched again, about three times as hard and from another seed. In rev-vdW-DF2 that found a state over 0.1 eV lower (3% of a mean formation energy) in 6 of them, by at most 0.8 eV. The larger ones among them had had about 50 to 65 starts on PET-MAD, where later ones have 112."], "first_starts_that_became_something_else_on_PET-MAD": {"Ir(PF2)(PF3)* + F*": 19, "Ir(PF2)F(PF3)*": 13, "Ir(PF2)2F* + F*": 3, "Ir(PF2)2* + 2 F*": 3, "others": 2}, "formation_energy_eV": {"reaction": "Ir(solid) + 6 HF(g) + 2 PH3(g) → Ir(PF3)2* + 6 H2(g)", "rev-vdW-DF2": -4.89, "r²SCAN+rVV10": -5.7, "optB88-vdW": -5.28, "RPBE": -3.25, "range": "2.45 eV, 51% of their mean size (0.81 eV without RPBE)", "signs": "agree"}, "in_rev-vdW-DF2": {"bonded": "Ir to 3 Ir", "bonds_to_the_slab_Å": {"Ir1–Ir(s)": [2.61, 2.62, 2.66]}, "own_bonds_Å": {"Ir1–P3": 2.18, "F2–P3": 1.57, "P3–F4": 1.58, "P3–F5": 1.57, "Ir1–P7": 2.18, "F6–P7": 1.57, "P7–F8": 1.58, "P7–F9": 1.57}, "bader_charge_e": 0.02, "bader_charges_e": {"Ir1": -0.14, "F2": -0.8, "P3": 2.47, "F4": -0.8, "F5": -0.79, "F6": -0.8, "P7": 2.47, "F8": -0.8, "F9": -0.79}, "work_function_eV": {"clean": 5.75, "with_it": 5.73}, "d_band_centre_of_the_bonded_atoms_when_clean_eV": -2.13, "largest_move_of_a_slab_atom_Å": 0.07, "wavenumbers_cm-1": "18 20 26 32 39 62 71 79 125 190 198 212 216 249 262 349 353 356 363 490 508 799 820 824 828 837 875", "poses_and_their_eV_above_it_on_the_structures_mesh": [["Ir to 3 Ir", 0.0], ["Ir to 3 Ir; P to 1 Ir", 0.39]], "structure_Å": "Ir1 0.00 0.00 2.11; F2 -1.92 -2.20 3.52; P3 -0.44 -1.65 3.47; F4 0.30 -3.02 3.26; F5 -0.21 -1.51 5.02; F6 0.97 2.76 3.51; P7 1.21 1.20 3.47; F8 2.78 1.22 3.27; F9 1.20 0.94 5.02; Ir(s) -1.36 -0.85 0.04; Ir(s) 1.46 -0.85 0.05; Ir(s) 0.06 1.60 0.04"}, "run_times": ["a search for a fragment's poses with the learned potential PET-MAD (105 atoms): 1,134 s on 16 vCPUs (AMD EPYC).", "relaxations with a learned potential, and not DFT (105 atoms): 26 s on one shared H100.", "rev-vdW-DF2 relaxation of a slab, 6 runs (96 to 105 atoms): 58 to 549 s each on 16 vCPUs (AMD EPYC).", "rev-vdW-DF2 single point on a slab, with a search for lower electronic states, 3 runs (96 to 105 atoms): 37 to 680 s each on 16 vCPUs (AMD EPYC).", "r²SCAN+rVV10 single point on a slab, with a search for lower electronic states, 2 runs (96 to 105 atoms): 276 to 375 s each on 16 vCPUs (AMD EPYC).", "optB88-vdW single point on a slab, with a search for lower electronic states, 2 runs (96 to 105 atoms): 70 to 116 s each on 16 vCPUs (AMD EPYC).", "RPBE single point on a slab, with a search for lower electronic states, 2 runs (96 to 105 atoms): 52 to 112 s each on 16 vCPUs (AMD EPYC).", "rev-vdW-DF2 force constants of an adsorbate by finite differences in the DFT code, 2 runs (105 atoms): 952 to 1,304 s each on 16 vCPUs (AMD EPYC)."]}